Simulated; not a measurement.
{"title": "Ge dissolved in NbAl₃", "series": ["Ge in intermetallic compounds, on a host atom's site", "Guests in NbAl₃, on the Al site", "Guests in NbAl₃, on the Nb site"], "method": "Plane-wave PAW DFT in our DFT code, in a neutral periodic cell of the ideal crystal, of fixed size, at 0 K, with no zero-point energy or spin–orbit coupling. The learned potential PET-OMat-S 1.0 proposed starting structures, and gives none of the values. r²SCAN relaxed them with quicker settings: a 2×2×2 k-mesh, a smearing of 0.2 eV, coarser grids, larger cores for a host's late metals, and plane waves that fade out around 390 eV. r²SCAN's energies are single points at those structures, on a 6×6×5 mesh (interpolated from a coarser one) with that cutoff at 390 eV and a search for lower electronic and magnetic states, and are extrapolated from a smearing of 0.1 eV to none. PBEsol, RPBE and optB86b-vdW gave single points on the coarse mesh, with spin only where r²SCAN has moments and with those structures stretched to each one's own lattice, and take r²SCAN's correction for the mesh.", "definitions": "A solution energy is that of putting one guest atom in the crystal, and is positive where that costs energy. The guest comes from diamond-cubic Ge. A removed host atom goes to a reservoir at either of two limits. Each is where the host meets that pure element (body-centred cubic Nb; face-centred cubic Al) or, if that comes first, where the other element's vacancies cost nothing. Each method has its own limits, which are named as in r²SCAN. These are outer bounds, which ignore antisites, the host's other compounds and any that the guest would form. A relaxation volume is by how much the defect would swell the crystal at a fixed shape (which the bulk modulus also assumes), from the cell's pressure. The strain energy is roughly what that swelling would take off the solution energy, and hasn't been taken off. A route's highest saddle includes the making of any vacancy, and so is its activation energy in equilibrium, along its easiest direction. Routes and sites that aren't listed aren't compared, and may be lower.", "known_errors": "These solution energies haven't been checked against measurements. In compounds, activation energies were on average 51% off the measured ones, and 9 of 10 were too high. That misses our mark for the values. In tests, a final mesh 1.6 times as dense moved 9 solution energies by 0.03 eV on average (0.9% of their size, and 0.06 eV at most). Cells of twice the size moved 15 solution energies by 0.05 eV on average (1.4% of their size, and 0.19 eV at most). VASP in our DFT code's place moved 9 solution energies by 0.01 eV on average (0.3% of their size, and 0.03 eV at most).", "host": {"name": "NbAl₃", "structure": "TiAl₃ type", "space_group": "I4/mmm (139)", "r²SCAN lattice constants, Å": [3.835, 3.835, 8.579], "r²SCAN bulk modulus, GPa": 136, "supercell": "108 sites, at least 11.5 Å from their images", "formation energy, eV per atom": {"r²SCAN": -0.48, "PBEsol": -0.42, "RPBE": -0.42, "optB86b-vdW": -0.42}, "r²SCAN mean Bader charges, e": {"Nb": -0.58, "Al": 0.19}, "r²SCAN chemical potentials, in eV from the pure elements'": {"Nb-rich": {"Nb": 0.0, "Al": -0.64}, "Al-rich": {"Nb": -1.93, "Al": 0.0}}}, "sites": {"on the Nb site": {"solution energy, eV": {"against pure Nb": {"r²SCAN": 4.49, "PBEsol": 3.72, "RPBE": 3.76, "optB86b-vdW": 3.75}, "Nb-rich": {"r²SCAN": 4.49, "PBEsol": 3.72, "RPBE": 3.76, "optB86b-vdW": 3.75}, "Al-rich": {"r²SCAN": 2.56, "PBEsol": 2.02, "RPBE": 2.09, "optB86b-vdW": 2.07}}, "agreement": "r²SCAN, PBEsol, RPBE and optB86b-vdW put its value against pure Nb from 3.72 to 4.49 eV, a spread of 17% of r²SCAN's value.", "in r²SCAN": {"guest's nearest atoms' distances, Å": {"Al": [2.69, 2.69, 2.7, 2.7, 2.71, 2.72, 2.72, 2.73, 3.19, 3.19, 3.21, 3.21]}, "guest's Bader charge, e": -1.48, "guest's Bader volume, Å³": 23.3, "guest's moment, μB": 0.0, "relaxation volume, Å³": 6.9, "those distances in the perfect crystal, Å": {"Al": [2.71, 2.71, 2.71, 2.71, 2.88, 2.88, 2.88, 2.88, 2.88, 2.88, 2.88, 2.88]}, "guest's distance from the site, Å": 0.37, "largest move of a host atom, Å": 0.09, "strain energy of the fixed cell, eV": 0.01, "atoms around the guest (x y z from it, Å)": "Al 0.01 -1.97 1.83; Al -1.98 0.01 1.83; Al -1.90 -1.89 -0.38; Al 1.99 0.01 1.83; Al 0.01 2.00 1.83; Al 1.91 -1.89 -0.38; Al -1.89 1.92 -0.38; Al 1.91 1.91 -0.38; Al 0.01 -1.95 -2.53; Al -1.95 0.01 -2.53; Al 1.97 0.02 -2.53; Al 0.01 1.97 -2.53"}}, "on the Al site": {"solution energy, eV": {"against pure Al": {"r²SCAN": 0.5, "PBEsol": 0.27, "RPBE": 0.49, "optB86b-vdW": 0.39}, "Nb-rich": {"r²SCAN": -0.14, "PBEsol": -0.29, "RPBE": -0.07, "optB86b-vdW": -0.17}, "Al-rich": {"r²SCAN": 0.5, "PBEsol": 0.27, "RPBE": 0.49, "optB86b-vdW": 0.39}}, "agreement": "r²SCAN, PBEsol, RPBE and optB86b-vdW put its value against pure Al from 0.27 to 0.50 eV, a spread of 46% of r²SCAN's value.", "in r²SCAN": {"guest's nearest atoms' distances, Å": {"Al": [2.72, 2.72, 2.72, 2.72, 2.94, 2.94, 2.94, 2.94], "Nb": [2.85, 2.85, 2.85, 2.85]}, "guest's Bader charge, e": -1.37, "guest's Bader volume, Å³": 21.6, "guest's moment, μB": 0.0, "relaxation volume, Å³": -1.1, "those distances in the perfect crystal, Å": {"Al": [2.71, 2.71, 2.71, 2.71, 2.88, 2.88, 2.88, 2.88], "Nb": [2.88, 2.88, 2.88, 2.88]}, "guest's distance from the site, Å": 0.0, "largest move of a host atom, Å": 0.07, "strain energy of the fixed cell, eV": 0.0, "atoms around the guest (x y z from it, Å)": "Al 1.92 1.92 0.00; Al -1.92 1.92 0.00; Al -1.92 -1.92 0.00; Al 1.92 -1.92 0.00; Nb 0.00 1.89 2.13; Nb 1.90 0.00 -2.13; Nb -1.90 0.00 -2.13; Nb 0.00 -1.90 2.13; Al 0.00 1.94 -2.21; Al 0.00 -1.94 -2.21; Al -1.94 0.00 2.21; Al 1.94 0.00 2.21", "each Wyckoff site's energy over the lowest, with the quicker settings, eV": [["2b", 0.04], ["4d", 0.0]]}}}, "compared": {"Nb-rich": {"lowest of these sites": {"r²SCAN": "Al site", "PBEsol": "Al site", "RPBE": "Al site", "optB86b-vdW": "Al site"}, "each route's highest saddle over the guest on its lowest site, eV": {"by Al vacancies": {"r²SCAN": 2.63, "PBEsol": 2.41, "RPBE": 2.19, "optB86b-vdW": 2.26}}}, "Al-rich": {"lowest of these sites": {"r²SCAN": "Al site", "PBEsol": "Al site", "RPBE": "Al site", "optB86b-vdW": "Al site"}, "each route's highest saddle over the guest on its lowest site, eV": {"by Al vacancies": {"r²SCAN": 3.27, "PBEsol": 2.98, "RPBE": 2.74, "optB86b-vdW": 2.82}}}}, "run_times": ["r²SCAN relaxation of the perfect supercell, in our DFT code (108 atoms): 38 s on 16 vCPUs (AMD EPYC).", "r²SCAN single points at the full cutoff, on the fine mesh with a search for lower electronic states, and on the coarse mesh, in our DFT code, 3 runs (108 atoms): 24 to 30 s each on one H100.", "single points in PBEsol, RPBE, optB86b-vdW, in our DFT code, 3 runs (108 atoms): 11 to 16 s each on one H100.", "relaxations of a reference crystal or molecule in each functional, in our DFT code, 8 runs (1 to 8 atoms): 5 to 50 s each on 8 vCPUs (AMD EPYC, Intel Xeon).", "a search for single sites' forms with the learned potential PET-OMat-S 1.0, which only proposes structures, 2 runs (108 atoms): 73 to 135 s each on 4 vCPUs (AMD EPYC).", "r²SCAN relaxations of one site, in our DFT code, 2 runs (108 atoms): 69 to 137 s each on 8 vCPUs (AMD EPYC 9755)."]}